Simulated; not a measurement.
{"formula": "K2SrP4O12", "space_group": "I-4", "property": "piezoelectric response", "method": {"name": "r²SCAN, from the Berry phases and stresses of strained cells, the Born charges and the vibrations at Γ, at 0 K", "program": "dft", "known_error": "In our tests of r²SCAN on three crystals like wurtzite, d₃₃ was 2 to 20% from the measured one, and a soft crystal's coefficients, or those whose electrons' and atoms' parts largely cancel, can be much further off."}, "notes": ["The coefficients are the independent ones of one domain, in Voigt's notation, with x along a and y in the plane of a and b. e is for a held strain, and d for a free crystal. Both change sign in the inverted crystal.", "The remaining notes are on the crystal's structure and ground state.", "The gap in r²SCAN is typically 20 to 30% too narrow, by our tests."], "values": {"largest_longitudinal_e_C_per_m2": 0.21, "largest_longitudinal_d_pC_per_N": 5.0, "largest_shear_d_pC_per_N": 9.2, "size_of_hydrostatic_d_pC_per_N": 0.0, "largest_longitudinal_g_mV_m_per_N": 93.0, "largest_thickness_coupling_k2_percent": 1.5, "largest_shear_thickness_coupling_k2_percent": 3.3, "largest_clamped_film_e31f_C_per_m2": 0.23, "largest_harvesting_figure_GPa": 1.0, "e_C_per_m2": {"e14": 0.18, "e15": 0.08, "e31": 0.0, "e36": 0.16}, "d_pC_per_N": {"d14": 8.3, "d15": 4.0, "d31": 0.2, "d36": 8.0}, "elastic_constants_GPa": {"C11": 66.3, "C12": 5.0, "C13": 12.2, "C33": 64.6, "C44": 21.4, "C66": 20.4, "C16": -2.2}}, "structure": {"cell": {"a": 7.441, "c": 10.166}, "sites": [["K", "4e", 0, 0, 0.1738], ["Sr", "2c", 0, 0.5, 0.25], ["P", "8g", 0.1585, 0.2193, 0.5338], ["O", "8g", 0.0535, 0.8045, 0.565], ["O", "8g", 0.1135, 0.6926, 0.0416], ["O", "8g", 0.1888, 0.752, 0.337]], "relaxed_in": "r²SCAN", "starting_structure": "a measured one from the Crystallography Open Database"}, "ground_state": {"method": "r²SCAN", "program": "dft", "energy_above_hull_meV_per_atom": 0, "magnetic_order": "none"}, "notes_on_the_results": {"notes": ["The longitudinal e is largest in size along (x, y, z) = (0.66, 0.48, 0.58), at +0.21 C/m². Of that, −0.06 comes from the electrons with the atoms held, and +0.27 from the atoms' shifts.", "A plate's most nearly longitudinal thickness vibration has a coupling k² of up to 1.5%, with the plate's normal along (x, y, z) = (0.66, 0.49, 0.57). Along it, the static permittivity with the cell held is 5.9, and the stiffness against stretching is 56 GPa. A shear thickness vibration's k² is up to 3.3%, with the normal along (x, y, z) = (0.85, 0.53, 0.00). Its motion is along (x, y, z) = (0.00, 0.00, 1.00), with an e of 0.20 C/m² in size and a stiffness at zero field of 21.4 GPa. The static permittivity along that normal is 6.1.", "In a film that its substrate holds in the plane, the transverse coefficient e₃₁,f, which is the charge on its faces for a stretch in the plane, is up to 0.23 C/m² in size, with the film's normal along (x, y, z) = (0.50, 0.77, 0.39). With that normal, e₃₁,f is −0.23 C/m² for a stretch along (x, y, z) = (0.73, −0.14, −0.67), against +0.01 for one across that. Of the −0.23, +0.09 comes from the electrons with the atoms held, and −0.32 from the atoms' shifts, to which the vibration at 950 cm⁻¹ (83% O and 17% P, by kinetic energy) gives −0.20. The harvesting figure e₃₁,f²/ε is up to 1.00 GPa, with the normal along (x, y, z) = (0.50, 0.77, 0.40), where the film's relative permittivity is 6.1.", "In size, the largest longitudinal d is 5.0 pC/N, along (x, y, z) = (0.66, 0.48, 0.58). The largest voltage coefficient g of a plate with electrodes on its faces, which is d over the free crystal's permittivity, both along its normal, is 93.0 mV m/N, along (x, y, z) = (0.66, 0.47, 0.59). The largest shear coefficient of any cut is 9.2 pC/N in size, with the field along (x, y, z) = (0.22, 0.98, 0.00), and the shear in the plane normal to the field. The crystal isn't polar, so an equal pressure on all sides gives no polarisation."]}, "run_times": {"this_property": ["r²SCAN DFPT Γ-point phonons, permittivity and Born charges with their ground state (19 atoms, 45 k-points, further k-points of its own for the field's response): 44 s on 16 vCPUs (AMD EPYC).", "r²SCAN single point with Berry-phase polarisation, 3 runs (19 atoms, 4×4×4 k-mesh): 14 to 19 s each on 4 vCPUs (AMD EPYC), summing to 52 s.", "r²SCAN single point with Berry-phase polarisation, 2 runs (19 atoms, 4×4×4 k-mesh): 10 to 13 s each on 16 vCPUs (AMD EPYC).", "Together these used 21 vCPU-minutes."]}}